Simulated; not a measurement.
{"formula": "PbTe2", "space_group": "Pa-3", "property": "band gap under pressure", "method": {"name": "r²SCAN+rVV10, from cells of slightly less and more volume with the shape and atoms relaxed, at 0 K", "program": "dft", "known_error": "In our tests of r²SCAN on nine mostly stiff crystals without moments, the gap's dE/d ln V was on average 1.0 eV from the measured one and its dE/dP 7 meV per GPa, though a soft crystal's error per GPa can be many times that."}, "notes": ["The remaining notes are on the crystal's structure and ground state.", "Without spin–orbit coupling, the gap in r²SCAN+rVV10 of a compound of Pb, Bi or Po can be far wider than the real one, as it is in PbTe and Bi₂Te₃.", "With spin–orbit coupling a gap in r²SCAN+rVV10 is usually too narrow, so it needn't be nearer the real one than the gap without."], "caution": "Some of these results are doubtful; see the notes after them.", "structure": {"cell": {"a": 7.683}, "sites": [["Pb", "4a", 0, 0, 0], ["Te", "8c", 0.3964, 0.3964, 0.3964]], "relaxed_in": "r²SCAN+rVV10", "starting_structure": "a calculated one from the Alexandria database"}, "values": {"gap_slope_with_pressure_meV_per_GPa": -103, "gap_slope_with_log_volume_eV": 3.6, "least_direct_gap_slope_with_log_volume_eV": 4.9, "hydrostatic_bulk_modulus_GPa": 35.0}, "ground_state": {"method": "r²SCAN+rVV10", "program": "dft", "energy_above_hull_meV_per_atom": 69, "band_gap_eV": 0.35, "band_gap_with_spin_orbit_eV": 0.0, "magnetic_order": "none"}, "notes_on_the_results": {"notes": ["With 1% less and more volume (steps of 0.01 in ln V), and the shape and atoms relaxed, the pressure changes by +0.36 and −0.35 GPa, which is a bulk modulus of 35.0 GPa.", "The r²SCAN+rVV10 gap changes by −37 meV when squeezed and by +35 meV when stretched, so dE/d ln V is 3.60 eV and dE/dP is −102.8 meV per GPa.", "The least direct gap changes by −51 meV when squeezed and by +47 meV when stretched, so its dE/d ln V is 4.90 eV and its dE/dP is −139.7 meV per GPa.", "Spin–orbit coupling closes the gap in r²SCAN+rVV10, so these values, which leave it out, may be far off.", "The remaining notes are on the crystal's structure and ground state.", "Another structure of this formula, one built by analogy with a form of PbSe₂, in space group I4/mcm, lies 19 meV per atom below the crystal."]}, "run_times": {"this_property": ["r²SCAN+rVV10 relaxation in a fixed cell, 3 runs (12 atoms, 5×5×5 k-mesh): from 8 s (1 step) to 10 s (3 steps) on 16 vCPUs (AMD EPYC), summing to 27 s.", "r²SCAN+rVV10 single point with band energies, 3 runs (12 atoms, 54 k-points, bands at 20 k-points): 16 to 19 s each on 4 vCPUs (AMD EPYC), summing to 53 s.", "Together these used 11 vCPU-minutes."]}}